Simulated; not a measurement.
{"title": "Selective deposition: binding and first reactions of Ru(dmpd)₂ [bis(2,4-dimethylpentadienyl)ruthenium] on amorphous TiO₂ with 4.1 OH per nm²", "notation": "A star marks what is bound to the surface. dmpd is 2,4-dimethylpentadienyl.", "series": [{"series": "Selective deposition: Ru(dmpd)₂ [bis(2,4-dimethylpentadienyl)ruthenium] on each surface", "what_changes": "the surface"}, {"series": "Selective deposition: each precursor on amorphous TiO₂ with 4.1 OH per nm²", "what_changes": "the precursor"}], "method": {"slab": "The slab is a free film of fixed area, which a learned potential quenched from the melt and r²SCAN+rVV10 relaxed. Its lower part is held, and its back is bare. r²SCAN+rVV10 chose the places of three split water molecules on top, and found none of the potential's annealed forms lower. For this record DFT relaxed all but the 47 held atoms of the slab's 117 (Ti₃₆H₆O₇₅), in a periodic cell of 13.00 by 13.00 Å at 120° (1.46 nm²) that is 35 Å high.", "dft": "Plane-wave PAW DFT, with a cutoff of 540 eV (around which the plane waves fade out), the Γ point alone, Gaussian smearing of 0.01 eV and a dipole correction. Each gas is one molecule in a box, at the same cutoff. Structures were converged on r²SCAN+rVV10's own forces, to 0.03 eV/Å unless a doubt says otherwise, by our optimiser, in which a learned potential only chooses the next point. Each energy is then a single point with a search for lower electronic states, magnetic ones included. The values in HSE06-D3(BJ), optB88-vdW and rev-vdW-DF2 are such single points on r²SCAN+rVV10's structures, and not those methods' own minima or saddles. ωB97M-V was run only where r²SCAN+rVV10 gives the slab a gap of over 1.2 eV in all the states concerned.", "search_for_poses": "Poses of the whole molecule were proposed by the learned potential PET-MAD-S 1.6.0 and another learned potential, from 240 starts and by brief heating. DFT relaxed 6 of the lowest. The bound state is the lowest that stayed whole, of those and of the reactions' own starts, and a lower one may exist.", "search_for_reactions": "The sorts of reaction were chosen by rule, from the molecule's groups and the face's sites. Each was searched with the potential PET-MAD (PET-MAD-S 1.6, learned from r²SCAN without spin), with D3(BJ) added, from many docked starts at a few sites of each kind and from the lowest poses, by climbing from half-made bonds and by driving them. A second search with a learned potential proposed further paths. DFT followed the likeliest paths of the likeliest sorts, going by their tops and by how firmly their products are held. A product is its own path's, and a lower one may lie at another site. A saddle has a negative curvature in DFT, and was followed down on both sides. No barrier was searched for between the gas, the bound state and a path's own start. A lower path, or another reaction altogether, may exist.", "warnings": "The optimiser's points go through the program's interface for dynamics, which can warn of a trajectory's energy whenever the search jumps to an unrelated structure. A real change of electronic state at a given structure shows against its single point, and is then listed as a doubt.", "states": "All of these are r²SCAN+rVV10's, unless a key names another method. An atom's number is its place in the cell, and a bonded neighbour is any atom within about 1.3 times the sum of the covalent radii, which at a saddle can be a mere contact. Energies count from the surface before the step, with any arriving gas far away. An imaginary wavenumber is from DFT's curvature along a direction that the optimiser's model gave, so its size is a lower limit. A slab's gap and edges are those of the whole thin slab at its k-points, surface states and underside included, so they aren't the material's own. Where a molecule has no bound empty level, its LUMO is a state of its box. The dipole is the whole cell's, and is positive where its positive end is on top. Lists of vibrations hold the other atoms still, and so can give a smaller imaginary one. Positions are those of the molecule and the atoms that hold it, with the vacuum along +z."}, "known_errors": ["This method's transition states missed our check against measurements: r²SCAN+rVV10 put 18 of 19, mostly of small molecules on silicon and metals, lower against the gas than experiments do, and was off by 0.38 eV on average (76% of their mean size, or 3.7 decades in a rate at 250 °C), and rev-vdW-DF2 by 0.30 eV (59%). A second check judged r²SCAN+rVV10's mean errors by pass marks that we fixed beforehand. Its measurements are mostly of small molecules, and its desorptions mostly of weakly bound ones, near 200 K. The 55 free-energy barriers to desorption from metals were 22% off, mostly too high, which passes, but is no better than guessing one value for all (rev-vdW-DF2 was 30% off, mostly too low, and misses). Without Au and Ag r²SCAN+rVV10's error is 32%, which would miss. The 31 on bare oxides and graphite were 18% off, which passes (rev-vdW-DF2 was 29% off, and misses). The 20 prefactors of desorption were 1.5 decades off, mostly too high, which only just passes, but is no better than guessing one value for all. The 16 free-energy barriers to a first reaction on metals were 26% off, mostly too low, which misses (rev-vdW-DF2 was 26% off, mostly too low, and misses). The 14 free-energy barriers to a layer's decomposition on metals were 51% off, mostly too high, which misses, and is no better than guessing one value for all (rev-vdW-DF2 was 50% off, and misses). The worst was four times too high, in a perfect layer that left its fragments no free site, and 3 more layers gave no value. The 10 chances that a precursor reacts at a collision were 4.2 decades off, too high in 8, which misses, and is no better than guessing one value for all (rev-vdW-DF2 was 4.0 decades off, too high in 8, and misses). About half of those references are our estimates from the dose that saturates a face, whereas the calculation is for its best site. The 12 chances that H₂ or CH₄ reacts at a collision with a metal were 1.6 decades off, too high in 12, which passes (rev-vdW-DF2 was 1.0 decades off, too high in 10, and passes). The 43 full layers' densities were 27% off, which misses. On metals the outcome was right for 42 of 43 molecules that react on heating, and 18 of 27 that leave whole, which misses. Another 5 of its slowest cases hadn't ended. No rate was checked for a precursor of Mo, Ru or Hf, on a native oxide, or for any precursor on a layer.", "In r²SCAN+rVV10, 39 bound states moved by 0.02 eV on average (1% of the binding), and by 0.2 eV at most. The tops of 34 fastest reactions moved by 0.11 eV (11% of the barrier): four were lower by 0.1 to 0.5 eV, and three were higher, the worst by 0.8 and 1.2 eV. Once a slower reaction's top fell by 0.5 eV, which made it the fastest. Both searches share their potentials and their rules for sites, so they can miss the same path.", "Outside the rates, energies are electronic ones, extrapolated to no smearing, with no zero-point, thermal or entropy terms and no spin–orbit coupling. They hold for this slab and coverage, and the slab's size wasn't varied for this case.", "The face is one ideal slab, without steps, defects or impurities other than any that its description names, and it carries one such molecule in each cell.", "These are calculated steps on ideal slabs, and no forecast of whether or where a film grows, even where the methods agree. A rule that we built on such steps called 22 of 50 published cases of selective deposition rightly (44%), where always saying “no selectivity” gets 25."], "binding": {"value": {"quantity": "adsorption energy, which is negative where it binds. With its sign turned it's the barrier to desorption, if none lies in the way of adsorption", "eV": {"r²SCAN+rVV10": -1.3, "HSE06-D3(BJ)": -1.53, "optB88-vdW": -1.48, "rev-vdW-DF2": -1.1}, "agreement": "The slab's 4 methods with dispersion agree on the sign, and span 0.43 eV, or 33% of r²SCAN+rVV10's value."}, "relaxed_poses_above_the_lowest_in_r²SCAN+rVV10_eV": "0.00, 0.00, 0.00, 0.00, 0.02, 0.56. These are the relaxations' own energies, before any search for a lower magnetic state.", "shortest_distances_Å": {"its Ru to the face's H": 2.64}, "states": {"the surface alone": {"bonded_neighbours_Å": {"Ti7": "O17 1.78, O59 1.81, O101 1.82, O45 1.82", "H111": "O81 0.97"}, "bader_charges_e": {"Ti7": 2.28, "H111": 0.61}, "gap_eV": {"r²SCAN+rVV10": 3.22, "HSE06-D3(BJ)": 4.4}, "band_edges_from_the_vacuum_eV": {"r²SCAN+rVV10": {"highest_filled": -7.82, "lowest_empty": -4.6}, "HSE06-D3(BJ)": {"highest_filled": -8.55, "lowest_empty": -4.15}}, "dipole_e_Å": 0.3}, "the free molecule": {"bonded_neighbours_Å": {"Ru118": "10 C at 2.17 to 2.22", "H144": "C137 1.09"}, "bader_charges_e": {"Ru118": 0.81, "H144": 0.0}, "homo_lumo_gap_eV": {"r²SCAN+rVV10": 3.61, "HSE06-D3(BJ)": 4.72}}, "the bound molecule": {"bonded_neighbours_Å": {"Ti7": "O17 1.78, O59 1.81, O101 1.81, O45 1.82", "H111": "O81 0.99", "Ru118": "10 C at 2.17 to 2.23", "H144": "C137 1.08"}, "bader_charges_e": {"Ti7": 2.27, "H111": 0.63, "Ru118": 0.78, "H144": 0.0, "sum over the atoms from the gas": 0.09}, "gap_eV": {"r²SCAN+rVV10": 1.09, "HSE06-D3(BJ)": 2.24}, "dipole_e_Å": 0.9}}, "vibrations": {"method": "r²SCAN+rVV10, harmonic, with imaginary wavenumbers written as negative", "moving_atoms": "C14H22Ru", "zero_point_energy_less_the_reactants_eV": 0.05, "wavenumbers_per_cm": [3209, 3208, 3191, 3171, 3128, 3121, 3120, 3119, 3115, 3113, 3110, 3107, 3106, 3093, 3081, 3080, 3079, 3077, 3023, 3017, 3014, 3014, 1534, 1524, 1521, 1515, 1495, 1490, 1488, 1484, 1479, 1478, 1474, 1469, 1463, 1457, 1411, 1406, 1395, 1393, 1390, 1384, 1380, 1372, 1303, 1300, 1205, 1202, 1090, 1081, 1048, 1045, 1044, 1041, 1040, 1031, 1010, 1009, 1003, 998, 978, 949, 934, 927, 920, 918, 885, 876, 876, 872, 833, 822, 788, 772, 616, 612, 575, 567, 538, 531, 465, 454, 446, 441, 419, 416, 413, 392, 360, 329, 328, 295, 248, 245, 242, 236, 212, 206, 201, 186, 165, 156, 145, 118, 76, 64, 48, 42, 40, 35, 23]}, "positions_Å": "Ti7 -4.36 11.34 12.72; O17 -4.38 12.90 13.58; O45 -5.63 10.32 13.55; O59 -2.71 10.61 12.73; O81 -7.20 11.15 15.62; O101 -4.72 11.58 10.96; H111 -6.43 11.26 16.25; Ru118 -4.83 12.04 18.20; C119 -5.12 13.86 17.02; C120 -4.62 14.22 18.30; C121 -3.33 14.97 18.43; C122 -5.28 13.80 19.50; C123 -6.33 12.84 19.59; C124 -6.69 12.32 20.95; C125 -6.97 12.30 18.42; H126 -4.45 14.06 16.19; H127 -6.17 13.97 16.77; H128 -2.69 14.78 17.56; H129 -3.52 16.04 18.44; H130 -2.78 14.71 19.34; H131 -4.79 14.06 20.43; H132 -6.94 11.26 20.91; H133 -7.58 12.85 21.30; H134 -5.90 12.47 21.68; H135 -7.39 12.97 17.68; H136 -7.59 11.44 18.63; C137 -4.25 10.84 16.48; C138 -3.06 11.40 17.07; C139 -2.15 12.24 16.22; C140 -2.75 11.25 18.44; C141 -3.61 10.70 19.44; C142 -3.24 10.93 20.88; C143 -4.82 10.04 19.10; H144 -4.44 11.21 15.48; H145 -4.49 9.78 16.59; H146 -1.53 11.57 15.63; H147 -1.49 12.88 16.81; H148 -2.72 12.86 15.52; H149 -1.88 11.79 18.80; H150 -2.69 11.86 21.03; H151 -2.61 10.11 21.23; H152 -4.13 10.94 21.51; H153 -4.86 9.30 18.31; H154 -5.49 9.82 19.93"}, "reactions": [{"sort": "exchange of its dmpd with the face's O–H", "equation": "O–H* + Ru(dmpd)₂ → O–Ru(dmpd)* + Hdmpd", "reacting_bonds": {"where_the_path's_search_began": "at an OH bonded to one Ti, with that group's own hydrogen", "bonds_to_form": ["H116–C137", "Ru118–O115"], "bonds_to_break": ["O115–H116"], "bonds_free_to_break_or_stay": ["Ru118–C137", "Ru118–C138", "Ru118–C140", "Ru118–C141", "Ru118–C143"]}, "outcome": "Two saddles were found on the path. The product has a lower form, which DFT relaxed from another start, and the way to it wasn't calculated.", "doubts": ["Its rate, and any one energy for its whole equation, let the by-product leave as the product takes its settled form, which has more bonds to the face. No barrier to that was searched for, so the rate is an upper limit."], "values": [{"quantity": "barrier, from the bound molecule to the highest saddle", "eV": {"r²SCAN+rVV10": 0.66, "HSE06-D3(BJ)": 0.8, "optB88-vdW": 0.55, "rev-vdW-DF2": 0.66}, "agreement": "The slab's 4 methods with dispersion span 0.25 eV, or 38% of r²SCAN+rVV10's value."}, {"quantity": "energy of the highest saddle, from the reactants apart", "eV": {"r²SCAN+rVV10": -0.64, "HSE06-D3(BJ)": -0.74, "optB88-vdW": -0.93, "rev-vdW-DF2": -0.45}, "agreement": "The slab's 4 methods with dispersion agree on the sign, and span 0.48 eV, or 75% of r²SCAN+rVV10's value."}, {"quantity": "reaction energy with all the products on the surface, from the reactants apart", "eV": {"r²SCAN+rVV10": -1.46, "HSE06-D3(BJ)": -1.48, "optB88-vdW": -1.72, "rev-vdW-DF2": -1.24}, "agreement": "The slab's 4 methods with dispersion agree on the sign, and span 0.48 eV, or 33% of r²SCAN+rVV10's value."}, {"quantity": "reaction energy with the by-product in the gas, from the reactants apart", "eV": {"r²SCAN+rVV10": 0.56, "HSE06-D3(BJ)": 0.42, "optB88-vdW": 0.23, "rev-vdW-DF2": 0.57}, "agreement": "The slab's 4 methods with dispersion agree on the sign, and span 0.34 eV, or 61% of r²SCAN+rVV10's value."}, {"quantity": "the same, with the product in its settled form", "eV": {"r²SCAN+rVV10": 0.27, "HSE06-D3(BJ)": 0.19, "optB88-vdW": 0.09, "rev-vdW-DF2": 0.34}, "agreement": "The slab's 4 methods with dispersion agree on the sign, and span 0.25 eV, or 93% of r²SCAN+rVV10's value."}, {"quantity": "desorption energy of the by-product, which includes the surface's relaxation afterwards, with no barrier searched for", "eV": {"r²SCAN+rVV10": 2.02, "HSE06-D3(BJ)": 1.89, "optB88-vdW": 1.96, "rev-vdW-DF2": 1.8}, "agreement": "The slab's 4 methods with dispersion agree on the sign, and span 0.22 eV, or 11% of r²SCAN+rVV10's value."}], "states": [{"state": "the path's start", "is": "a minimum", "energy_eV": -1.3, "lengths_Å": {"H116–C137": 2.3, "Ru118–O115": 3.49, "O115–H116": 0.99, "Ru118–C137": 2.19, "Ru118–C138": 2.21, "Ru118–C140": 2.23, "Ru118–C141": 2.19, "Ru118–C143": 2.19}, "bonded_neighbours_Å": {"O115": "H116 0.99, Ti100 1.76", "H116": "O115 0.99", "Ru118": "10 C at 2.17 to 2.23", "C137": "H145 1.08, H144 1.09, C138 1.43, Ru118 2.19", "C138": "C140 1.42, C137 1.43, C139 1.50, Ru118 2.21", "C140": "H149 1.09, C138 1.42, C141 1.43, Ru118 2.23", "C141": "C143 1.42, C140 1.43, C142 1.50, Ru118 2.19", "C143": "H153 1.08, H154 1.09, C141 1.42, Ru118 2.19"}, "bader_charges_e": {"O115": -1.15, "H116": 0.61, "Ru118": 0.78, "C137": -0.15, "C138": -0.08, "C140": -0.1, "C141": -0.07, "C143": -0.12, "sum over the atoms from the gas": 0.11}, "gap_eV": {"r²SCAN+rVV10": 1.01, "HSE06-D3(BJ)": 2.13}, "dipole_e_Å": 0.73}, {"state": "saddle 1", "is": "a saddle", "energy_eV": -0.69, "lengths_Å": {"H116–C137": 1.39, "Ru118–O115": 3.18, "O115–H116": 1.42, "Ru118–C137": 2.25, "Ru118–C138": 2.18, "Ru118–C140": 2.24, "Ru118–C141": 2.2, "Ru118–C143": 2.19}, "angles_deg": {"O115–H116–C137": 138, "Ru118–C137–H116": 60, "H116–O115–Ru118": 24, "C137–Ru118–O115": 54, "C138–Ru118–O115": 92, "C140–Ru118–O115": 122, "C141–Ru118–O115": 123, "C143–Ru118–O115": 90}, "imaginary_wavenumber_per_cm": 1030, "bonded_neighbours_Å": {"O115": "Ti100 1.68", "H116": "C137 1.39, Ru118 1.97", "Ru118": "H116 1.97, 10 C at 2.17 to 2.25", "C137": "H145 1.09, H144 1.09, H116 1.39, C138 1.46, Ru118 2.25", "C138": "C140 1.41, C137 1.46, C139 1.50, Ru118 2.18", "C140": "H149 1.09, C138 1.41, C141 1.43, Ru118 2.24", "C141": "C143 1.42, C140 1.43, C142 1.50, Ru118 2.20", "C143": "H153 1.08, H154 1.09, C141 1.42, Ru118 2.19"}, "bader_charges_e": {"O115": -1.01, "H116": 0.32, "Ru118": 0.82, "C137": -0.19, "C138": -0.08, "C140": -0.09, "C141": -0.07, "C143": -0.12}, "gap_eV": {"r²SCAN+rVV10": 1.92, "HSE06-D3(BJ)": 3.05}, "dipole_e_Å": 1.26}, {"state": "intermediate 1", "is": "a minimum", "energy_eV": -0.81, "lengths_Å": {"H116–C137": 1.19, "Ru118–O115": 3.44, "O115–H116": 1.94, "Ru118–C137": 2.32, "Ru118–C138": 2.19, "Ru118–C140": 2.23, "Ru118–C141": 2.2, "Ru118–C143": 2.19}, "other_bonds_since_the_reactants": "H116–Ru118 formed"}, {"state": "saddle 2", "is": "a saddle", "energy_eV": -0.64, "lengths_Å": {"H116–C137": 1.12, "Ru118–O115": 2.96, "O115–H116": 1.94, "Ru118–C137": 2.67, "Ru118–C138": 2.24, "Ru118–C140": 2.21, "Ru118–C141": 2.19, "Ru118–C143": 2.17}, "angles_deg": {"O115–H116–C137": 164, "Ru118–C137–H116": 59, "H116–O115–Ru118": 51, "C137–Ru118–O115": 65, "C138–Ru118–O115": 96, "C140–Ru118–O115": 127, "C141–Ru118–O115": 128, "C143–Ru118–O115": 94}, "imaginary_wavenumber_per_cm": 108, "bonded_neighbours_Å": {"O115": "Ti100 1.66", "H116": "C137 1.12", "Ru118": "9 C at 2.15 to 2.24", "C137": "H144 1.09, H145 1.09, H116 1.12, C138 1.50", "C138": "C140 1.40, C139 1.50, C137 1.50, Ru118 2.24", "C140": "H149 1.09, C138 1.40, C141 1.43, Ru118 2.21", "C141": "C143 1.41, C140 1.43, C142 1.50, Ru118 2.19", "C143": "H153 1.08, H154 1.08, C141 1.41, Ru118 2.17"}, "bader_charges_e": {"O115": -0.99, "H116": 0.1, "Ru118": 0.85, "C137": -0.04, "C138": -0.09, "C140": -0.08, "C141": -0.06, "C143": -0.14}, "gap_eV": {"r²SCAN+rVV10": 2.1, "HSE06-D3(BJ)": 3.22}, "dipole_e_Å": 1.45}, {"state": "the path's end", "is": "a minimum", "energy_eV": -1.46, "lengths_Å": {"H116–C137": 1.09, "Ru118–O115": 2.1, "O115–H116": 2.26, "Ru118–C137": 3.23, "Ru118–C138": 2.35, "Ru118–C140": 2.19, "Ru118–C141": 2.2, "Ru118–C143": 2.17}, "bonded_neighbours_Å": {"O115": "Ti100 1.70, Ru118 2.10", "H116": "C137 1.09", "Ru118": "O115 2.10, 9 C at 2.17 to 2.35", "C137": "H145 1.09, H116 1.09, H144 1.09, C138 1.51", "C138": "C140 1.40, C139 1.50, C137 1.51, Ru118 2.35", "C140": "H149 1.09, C138 1.40, C141 1.43, Ru118 2.19", "C141": "C143 1.42, C140 1.43, C142 1.50, Ru118 2.20", "C143": "H153 1.08, H154 1.09, C141 1.42, Ru118 2.17"}, "bader_charges_e": {"O115": -1.01, "H116": 0.04, "Ru118": 0.96, "C137": 0.04, "C138": -0.06, "C140": -0.1, "C141": -0.07, "C143": -0.13}, "gap_eV": {"r²SCAN+rVV10": 1.54, "HSE06-D3(BJ)": 2.58}, "dipole_e_Å": 1.16}, {"state": "the surface after the step", "is": "a minimum", "lengths_Å": {"Ru118–O115": 1.89}, "bonded_neighbours_Å": {"O115": "Ti100 1.80, Ru118 1.89", "Ru118": "O115 1.89, C125 2.06, C119 2.07, C123 2.12, C120 2.15, C122 2.21"}, "bader_charges_e": {"O115": -1.06, "Ru118": 0.85}, "gap_eV": {"r²SCAN+rVV10": 0.96, "HSE06-D3(BJ)": 1.97}, "band_edges_from_the_vacuum_eV": {"r²SCAN+rVV10": {"highest_filled": -4.91, "lowest_empty": -3.95}, "HSE06-D3(BJ)": {"highest_filled": -5.54, "lowest_empty": -3.57}}, "dipole_e_Å": 0.8}, {"state": "the leaving gas", "is": "a molecule of C₇H₁₂", "lengths_Å": {"H116–C137": 1.1}, "bonded_neighbours_Å": {"H116": "C137 1.10", "C137": "H145 1.09, H144 1.09, H116 1.10, C138 1.50", "C138": "C140 1.34, C137 1.50, C139 1.50", "C140": "H149 1.09, C138 1.34, C141 1.46", "C141": "C143 1.34, C140 1.46, C142 1.50", "C143": "H153 1.08, H154 1.08, C141 1.34"}, "bader_charges_e": {"H116": 0.0, "C137": 0.03, "C138": -0.01, "C140": -0.04, "C141": -0.01, "C143": -0.05}, "homo_lumo_gap_eV": {"r²SCAN+rVV10": 4.31, "HSE06-D3(BJ)": 5.12}}, {"state": "the settled product", "bonded_neighbours_Å": {"O115": "Ti100 1.73, Ru118 2.02", "Ru118": "O115 2.02, O71 2.10, C120 2.11, C119 2.12, C122 2.12, C123 2.14, C125 2.14"}, "bader_charges_e": {"O115": -1.01, "Ru118": 0.9}, "gap_eV": {"r²SCAN+rVV10": 0.87, "HSE06-D3(BJ)": 1.95}, "dipole_e_Å": 0.68}], "vibrations_at_its_top": {"method": "r²SCAN+rVV10, harmonic, with imaginary wavenumbers written as negative", "moving_atoms": "C14H23ORu", "zero_point_energy_less_the_reactants_eV": 0.06, "wavenumbers_per_cm": [3276, 3233, 3222, 3140, 3135, 3132, 3127, 3124, 3121, 3119, 3118, 3115, 3108, 3085, 3084, 3081, 3075, 3049, 3022, 3021, 3016, 3014, 2739, 1546, 1544, 1517, 1515, 1501, 1489, 1488, 1483, 1479, 1478, 1474, 1471, 1463, 1457, 1439, 1426, 1421, 1403, 1399, 1392, 1391, 1387, 1385, 1362, 1293, 1285, 1222, 1182, 1075, 1073, 1069, 1044, 1040, 1035, 1021, 1012, 1006, 1002, 997, 987, 976, 964, 958, 935, 930, 919, 875, 872, 871, 830, 823, 805, 763, 734, 607, 589, 574, 555, 532, 481, 455, 450, 440, 437, 414, 385, 358, 345, 335, 330, 294, 288, 267, 260, 254, 246, 244, 229, 221, 214, 193, 186, 173, 165, 152, 139, 89, 84, 64, 50, 46, 37, 35, -123]}, "positions_Å": {"saddle 2": "Ti100 -0.41 8.33 15.43; O115 -0.86 9.19 16.78; H116 -0.59 10.62 18.06; Ru118 -2.89 10.77 18.24; C119 -3.16 11.27 16.08; C120 -4.29 11.69 16.79; C121 -4.74 13.12 16.77; C122 -4.98 10.82 17.70; C123 -4.68 9.46 18.06; C124 -5.47 8.85 19.18; C125 -3.58 8.79 17.51; H126 -2.57 12.06 15.62; H127 -3.05 10.31 15.61; H128 -3.98 13.77 16.35; H129 -5.62 13.18 16.12; H130 -5.03 13.48 17.76; H131 -5.76 11.30 18.29; H132 -4.83 8.25 19.82; H133 -6.20 8.16 18.74; H134 -6.00 9.58 19.78; H135 -3.35 8.81 16.46; H136 -3.24 7.90 18.02; C137 -0.37 11.60 18.55; C138 -1.56 12.52 18.65; C139 -1.46 13.77 17.83; C140 -2.54 12.44 19.64; C141 -2.94 11.27 20.37; C142 -4.16 11.39 21.24; C143 -2.30 10.02 20.19; H144 0.37 12.04 17.89; H145 0.08 11.39 19.52; H146 -1.30 13.53 16.78; H147 -0.58 14.34 18.14; H148 -2.34 14.40 17.92; H149 -3.22 13.29 19.72; H150 -4.62 10.42 21.41; H151 -4.90 12.07 20.83; H152 -3.86 11.78 22.22; H153 -1.24 9.92 20.07; H154 -2.79 9.16 20.64", "the surface after the step": "Ti100 -0.29 8.26 15.40; O115 -0.30 8.87 17.09; Ru118 -1.76 10.01 17.47; C119 -2.62 11.15 15.98; C120 -2.75 11.90 17.20; C121 -2.11 13.25 17.32; C122 -3.32 11.30 18.35; C123 -3.61 9.91 18.50; C124 -3.77 9.37 19.90; C125 -3.56 9.01 17.38; H126 -1.93 11.58 15.25; H127 -3.47 10.65 15.52; H128 -1.16 13.28 16.78; H129 -2.75 14.00 16.85; H130 -1.92 13.54 18.35; H131 -3.23 11.86 19.27; H132 -3.32 8.38 19.98; H133 -4.83 9.26 20.13; H134 -3.32 10.03 20.65; H135 -4.11 9.20 16.47; H136 -3.51 7.95 17.64"}}], "other_sorts_that_were_searched": [{"sort": "scission of its Ru–dmpd bond", "equation": "Ru(dmpd)₂ → Ru(dmpd)* + dmpd*", "outcome": "The potential ranked it behind those above, so DFT didn't follow it."}], "rates": {"about": "Rates are by transition-state theory, from each named method's energies on r²SCAN+rVV10's structures, with a value for each temperature. The spread is the range of the methods' logarithms. rev-vdW-DF2 and optB88-vdW are close kin, so their agreement shows little. Gases are ideal, with their translation, rigid rotation, symmetry number and spin. Calculated vibrations are r²SCAN+rVV10's harmonic ones, of the whole molecule and of the surface's light atoms that it engages. A small imaginary one counts as real, and any under 50 cm⁻¹ is raised to that. Every site is taken to cover 0.2 nm², to match the calculated one, to ignore its neighbours and to trap each molecule that strikes it while it's empty. Desorption follows from that by detailed balance. “At once” marks a constant over kT/h, about 10¹³ s⁻¹, where this theory fails and no spread is given. A reaction's rate is how fast an unreacted site is converted for good, if that were its only reaction. A product can fall back until its by-product leaves, or until a further step uses it up, which is assumed to take a second. Only the time that a site spends unreacted is counted, so a rate can exceed that step's. The rate includes the wait for a molecule, so it can't exceed the collisions, and methods that all reach that limit may still differ on the barrier. Tunnelling, other conformers and a weakly bound molecule's free gliding are left out, so the spread isn't the whole error. These are single steps on an ideal face, and not rates of growth.", "celsius": [150, 250, 350, 450], "gas_pressure_Pa": 10, "log10_collisions_with_a_site_per_second": [4.2, 4.1, 4.1, 4.1], "the_whole_molecule": {"vibrations": "calculated", "entropy_of_adsorption_J_per_mol_K_at_250_C_and_1_bar": -188, "desorption": {"log10_prefactor_per_second_at_250_C": 17.7, "arrhenius_activation_energy_eV_at_250_C": {"r²SCAN+rVV10": 1.17, "rev-vdW-DF2": 0.97, "optB88-vdW": 1.35, "HSE06-D3(BJ)": 1.4}, "log10_rate_constant_per_second": {"r²SCAN+rVV10": [3.8, 6.4, 8.2, 9.5], "rev-vdW-DF2": [6.1, 8.4, 9.8, 10.9], "optB88-vdW": [1.6, 4.7, 6.8, 8.3], "HSE06-D3(BJ)": [1.0, 4.2, 6.4, 7.9], "spread": [5.1, 4.2, 3.4, 3.0]}}, "log10_share_of_sites_taken_if_it_did_not_react": {"r²SCAN+rVV10": [-0.1, -2.3, -4.2, -5.5], "rev-vdW-DF2": [-1.9, -4.2, -5.8, -6.8], "optB88-vdW": [0.0, -0.7, -2.7, -4.2], "HSE06-D3(BJ)": [0.0, -0.3, -2.3, -3.8], "spread": [1.9, 3.9, 3.5, 3.0]}}, "reactions": [{"equation": "O–H* + Ru(dmpd)₂ → O–Ru(dmpd)* + Hdmpd", "vibrations": "calculated", "over_its_transition_state_from_the_bound_molecule": {"log10_prefactor_per_second_at_250_C": 11.9, "arrhenius_activation_energy_eV_at_250_C": {"r²SCAN+rVV10": 0.66, "rev-vdW-DF2": 0.66, "optB88-vdW": 0.56, "HSE06-D3(BJ)": 0.8}, "log10_rate_constant_per_second": {"r²SCAN+rVV10": [4.0, 5.5, 6.5, 7.3], "rev-vdW-DF2": [4.0, 5.5, 6.6, 7.3], "optB88-vdW": [5.3, 6.6, 7.4, 8.0], "HSE06-D3(BJ)": [2.4, 4.2, 5.4, 6.3], "spread": [2.9, 2.4, 2.0, 1.7]}}, "log10_reverse_rate_constant_per_second": {"r²SCAN+rVV10": [3.9, 5.7, 7.0, 7.9], "rev-vdW-DF2": [4.3, 6.0, 7.2, 8.1], "optB88-vdW": [4.2, 6.0, 7.2, 8.0], "HSE06-D3(BJ)": [4.9, 6.5, 7.6, 8.4], "spread": [1.0, 0.8, 0.6, 0.5]}, "log10_chance_that_a_colliding_molecule_reacts_before_it_leaves": {"r²SCAN+rVV10": [-1.6, -1.3, -1.7, -2.3], "rev-vdW-DF2": [-2.6, -2.8, -3.3, -3.6], "optB88-vdW": [-0.1, -0.1, -0.1, -0.5], "HSE06-D3(BJ)": [-0.8, -0.5, -1.0, -1.6], "spread": [2.5, 2.7, 3.2, 3.1]}, "log10_rate_per_site_per_second": {"r²SCAN+rVV10": [2.0, 2.9, 2.4, 1.8], "rev-vdW-DF2": [1.6, 1.3, 0.8, 0.4], "optB88-vdW": [2.2, 4.0, 4.0, 3.6], "HSE06-D3(BJ)": [0.3, 3.4, 3.1, 2.5], "spread": [1.9, 2.7, 3.2, 3.2]}}]}, "notes_on_the_results": {"doubts": ["This is one patch of 1.5 nm² of one glass, whose sites differ from each other and from other patches'. It has a hollow about 5 Å deep. In r²SCAN+rVV10 its three water molecules gain 1.35, 1.05 and 0.44 eV in turn, so the last is too weakly bound to stay even in moist air, and the second would probably desorb in a hot, dry reactor."]}, "run_times": ["placing of the adsorbate's starts, by geometry alone: 9 s on 4 vCPUs (Intel Xeon).", "relaxations with a learned potential, and not DFT, 2 runs (154 atoms): 4 to 53 s each on one shared H100.", "anneals by molecular dynamics, and relaxations with a learned potential, and not DFT, 3 runs (135 to 154 atoms): 33 to 87 s each on one shared H100.", "search for poses with the learned potential PET-MAD-S 1.6.0 and D3 (154 atoms): 1,469 s on 16 vCPUs (AMD EPYC).", "r²SCAN+rVV10 relaxation, with the learned potential PET-MAD choosing the steps, 15 runs (117 to 154 atoms): 66 to 557 s each on 16 vCPUs (AMD EPYC, Intel Xeon).", "r²SCAN+rVV10 single point, with a search for lower electronic states, 20 runs (117 to 154 atoms): 96 to 2,451 s each on 16 vCPUs (AMD EPYC, Intel Xeon).", "r²SCAN+rVV10 relaxation of a molecule in the DFT code, with the learned potential PET-MAD choosing the steps (37 atoms): 74 s on 16 vCPUs (AMD EPYC).", "r²SCAN+rVV10 single point of a molecule in the DFT code, with a search for lower electronic states (37 atoms): 79 s on 16 vCPUs (AMD EPYC).", "search for the step's paths with the learned potential PET-MAD and D3(BJ), 2 runs (154 atoms): 5,742 to 22,541 s each on 32 vCPUs (AMD EPYC).", "first guesses at the step's saddles with the learned potential PET-MAD and D3(BJ), 2 runs (154 atoms): 668 to 705 s each on 16 vCPUs (Intel Xeon).", "searches for saddles and their ends with a learned potential, and not DFT, 6 runs (154 atoms): 18 to 632 s each on one shared H100.", "turning groups about their bonds, with no energies, 2 runs: 2 s each on 4 vCPUs (AMD EPYC).", "checks of the proposed structures with the learned potential PET-MAD and D3(BJ), 2 runs (154 atoms): 437 to 574 s each on 8 vCPUs (AMD EPYC, Intel Xeon).", "r²SCAN+rVV10 search for saddles and their ends in the DFT code, with the learned potential PET-MAD choosing the steps, 2 runs (154 atoms): 1,470 to 1,782 s each on 32 vCPUs (AMD EPYC, Intel Xeon).", "r²SCAN+rVV10 relaxation of a molecule in the DFT code, with the learned potential PET-MAD choosing the steps, 2 runs (19 atoms): 46 to 58 s each on 8 vCPUs (AMD EPYC, Intel Xeon).", "r²SCAN+rVV10 single point of a molecule in the DFT code, with a search for lower electronic states, 2 runs (19 atoms): 112 to 209 s each on 8 vCPUs (Intel Xeon).", "rev-vdW-DF2 single point of a molecule in the DFT code, with a search for lower electronic states (37 atoms): 30 s on 16 vCPUs (AMD EPYC).", "optB88-vdW single point of a molecule in the DFT code, with a search for lower electronic states (37 atoms): 22 s on 16 vCPUs (AMD EPYC).", "HSE06-D3(BJ) single point of a molecule in the DFT code, with a search for lower electronic states (37 atoms): 9 s on one H200.", "rev-vdW-DF2 single point of a molecule in the DFT code, with a search for lower electronic states, 2 runs (19 atoms): 31 to 43 s each on 8 vCPUs (AMD EPYC).", "optB88-vdW single point of a molecule in the DFT code, with a search for lower electronic states, 2 runs (19 atoms): 36 to 43 s each on 8 vCPUs (AMD EPYC).", "HSE06-D3(BJ) single point of a molecule in the DFT code, with a search for lower electronic states, 2 runs (19 atoms): 66 to 75 s each on 16 vCPUs (AMD EPYC, Intel Xeon).", "rev-vdW-DF2 single point, with a search for lower electronic states, 3 runs (117 to 154 atoms): 49 to 220 s each on 16 vCPUs (AMD EPYC, Intel Xeon).", "optB88-vdW single point, with a search for lower electronic states, 3 runs (117 to 154 atoms): 92 to 221 s each on 16 vCPUs (Intel Xeon).", "HSE06-D3(BJ) single point, with a search for lower electronic states (117 atoms): 17 s on one H200.", "rev-vdW-DF2 single points on 5 structures in the DFT code, with a search for lower electronic states, 2 runs (154 atoms): 757 to 1,473 s each on 16 vCPUs (Intel Xeon).", "optB88-vdW single points on 5 structures in the DFT code, with a search for lower electronic states, 2 runs (154 atoms): 754 to 990 s each on 16 vCPUs (Intel Xeon).", "HSE06-D3(BJ) single points on 5 structures in the DFT code, with a search for lower electronic states, 2 runs (154 atoms): 3,274 to 3,296 s each on 16 vCPUs (AMD EPYC).", "r²SCAN+rVV10 force constants by finite differences in the DFT code, 20 runs (37 to 154 atoms): 259 to 2,839 s each on 16 vCPUs (AMD EPYC, Intel Xeon).", "HSE06-D3(BJ) single point, with a search for lower electronic states, 2 runs (135 to 154 atoms): 1,373 to 1,640 s each on 16 vCPUs (Intel Xeon).", "r²SCAN+rVV10 force constants by finite differences in the DFT code (19 atoms): 1,974 s on 8 vCPUs (Intel Xeon)."]}